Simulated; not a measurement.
{"formula": "Ca2SnO2Se2", "space_group": "C2/m", "property": "spin–orbit splittings at the band edges", "method": {"name": "r²SCAN with spin–orbit coupling", "program": "dft", "known_error": "In our tests on 11 semiconductors with no atom heavier than tellurium, r²SCAN's split-off energies were typically 5% under the measured ones (in Carrier and Wei, arXiv:cond-mat/0403409), while its gaps are usually too narrow, and its spin splittings have had only one test against measurement (Sakano et al., arXiv:1205.3005)."}, "notes": ["The bands, and so the gap, were made self-consistent with spin–orbit coupling, with no atom moved.", "The crystal has an inversion, which with time reversal keeps every level twofold, so no band's spins are split.", "Coordinates of k are in the reciprocal axes of the conventional cell.", "The remaining notes are on the crystal's structure and ground state.", "The gap in r²SCAN is typically 20 to 30% too narrow, by our tests."], "values": {"r²SCAN_gap_without_the_coupling_eV": 1.98, "r²SCAN_gap_with_the_coupling_eV": 1.97, "valence_top_at": "zone-boundary point k = (1, 0, 0)", "conduction_bottom_at": "zone-boundary point k = (0.5, 0.5, 0)", "valence_spin_splitting_meV": 0, "valence_spin_splitting_coefficient_α_eV_Å": 0, "conduction_spin_splitting_meV": 0, "conduction_spin_splitting_coefficient_α_eV_Å": 0}, "structure": {"cell": {"a": 11.909, "b": 3.818, "c": 7.106, "beta": 121.85}, "sites": [["Ca", "4i", 0.1965, 0, 0.7574], ["Sn", "2a", 0, 0, 0], ["O", "4i", 0.1886, 0, 0.0773], ["Se", "4i", 0.4398, 0, 0.6857]], "relaxed_in": "r²SCAN", "starting_structure": "a calculated one from the Alexandria database"}, "ground_state": {"method": "r²SCAN", "program": "dft", "energy_above_hull_meV_per_atom": 58, "magnetic_order": "none"}, "notes_on_the_results": {"notes": ["Without the coupling, neither edge is a threefold level that lies clear of the other bands, so no split-off energy is given."]}, "run_times": {"this_property": ["r²SCAN+SOC single point with band energies (7 atoms, 72 k-points, with a search for the band edges over many further k-points): 9 s on 16 vCPUs (AMD EPYC)."]}}